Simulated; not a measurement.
{"formula": "Sc4MgRuGa2", "space_group": "R-3m", "property": "electric field gradients and quadrupole couplings", "method": {"name": "r²SCAN", "program": "dft", "known_error": "In our tests on 74 crystals, 83 quadrupole couplings of various elements lay typically 10% from the measured ones, and within 25% four times in five, though small ones can be far off."}, "notes": ["The gradients are for atoms at rest. Vzz is the tensor's principal value of largest size. A coupling is the size of eQVzz/h, for the isotope's tabulated quadrupole moment Q (Stone, IAEA, INDC(NDS)-0833, 2021). A site's number counts its element's sites in the structure's order."], "caution": "Some of these results are doubtful; see the notes after them.", "structure": {"cell": {"a": 4.741, "c": 23.154}, "sites": [["Sc", "6c", 0, 0, 0.1318], ["Sc", "6c", 0, 0, 0.385], ["Mg", "3a", 0, 0, 0], ["Ru", "3b", 0, 0, 0.5], ["Ga", "6c", 0, 0, 0.2574]], "relaxed_in": "r²SCAN", "starting_structure": "a calculated one from the Alexandria database"}, "values": {"sites": {"Sc1": {"Vzz_1e21_V_per_m2": 1.81, "asymmetry": 0.0, "isotope": "45Sc", "quadrupole_coupling_size_MHz": 9.64, "highest_NQR_line_MHz": 2.07}, "Sc2": {"Vzz_1e21_V_per_m2": -1.31, "asymmetry": 0.0, "isotope": "45Sc", "quadrupole_coupling_size_MHz": 6.99, "highest_NQR_line_MHz": 1.5}, "Mg": {"Vzz_1e21_V_per_m2": -0.78, "asymmetry": 0.0, "isotope": "25Mg", "quadrupole_coupling_size_MHz": 3.74, "highest_NQR_line_MHz": 1.12}, "Ru": {"Vzz_1e21_V_per_m2": 6.37, "asymmetry": 0.0, "isotope": "101Ru", "quadrupole_coupling_size_MHz": 70.9, "highest_NQR_line_MHz": 21.3}, "Ga": {"Vzz_1e21_V_per_m2": 2.17, "asymmetry": 0.0, "Vzz_axis": "along c (towards a neighbouring Sc)", "isotope": "69Ga", "quadrupole_coupling_size_MHz": 8.97, "highest_NQR_line_MHz": 4.49}}}, "ground_state": {"method": "r²SCAN", "program": "dft", "energy_above_hull_meV_per_atom": 38, "magnetic_order": "none"}, "notes_on_the_results": {"notes": ["By Löwdin's projections, Ga's p orbital along the axis of Vzz holds 0.98 electrons, and the two across it 1.03 each on average. These counts move charge from anions to cations, so they compare only between sites with like neighbours, and to about 0.03 electron. In our tests an imbalance of under 0.2 electron followed the gradient poorly.", "At Sc1, Sc2, Mg and Ru, a coarser mesh of k-points may change the gradient by up to a quarter, or by 0.04 × 10²¹ V/m² where it is small."]}, "run_times": {"this_property": ["r²SCAN single point with electric field gradients, 2 runs (8 atoms): 15 s (1,372 k-points) and 18 s (2,916 k-points) on 16 vCPUs (Intel Xeon).", "r²SCAN single point (8 atoms, 784 k-points): 12 s on 4 vCPUs (AMD EPYC).", "Together these used 9.6 vCPU-minutes."]}}